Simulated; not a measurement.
{"formula": "PbSe", "space_group": "Fm-3m", "property": "point defect", "of": {"defect": "Tl on Pb's site"}, "method": {"name": "DD-RSH-CAM supercell at one k-point, with the atoms held where r²SCAN+rVV10 left them after a search in PBEsol, and corrected for its size", "program": "VASP 6.6.1, with our DFT code for the band gap and the permittivities, and pydefect 0.10.1 for the correction", "known_error": "Four deep acceptors' levels were 0.4 to 1.2 eV deeper than measured."}, "notes": ["Charges from +1 to −1 were calculated, in a supercell of 54 atoms whose images lie 13.0 Å apart. There, at one mean-value k-point, away from Γ, VASP relaxed eight defect structures with PBEsol, and then, with r²SCAN+rVV10, the best at each charge that the defect held. A relaxation stops, often at its first step in the second functional, once it is predicted to gain under 4 meV more in the first or 8 meV in the second, and that gain is counted. One that runs out of steps may have up to 50 meV left. The size correction (after Kumagai and Oba) uses a static permittivity of over 200.", "Spin–orbit coupling is left out, and could move a level in the 6p shell of Tl by half an eV or more, though hardly one in its 6s shell.", "Only the nearest neighbours are listed, so longer bonds may be left out.", "A shallow level's depth isn't the hybrid's own, since the model takes its mass and permittivity from the study in r²SCAN.", "The remaining notes are on the crystal's structure and ground state.", "Without spin–orbit coupling, the gap in r²SCAN+rVV10 of a compound of Pb, Bi or Po can be far wider than the real one, as it is in PbTe and Bi₂Te₃.", "With spin–orbit coupling a gap in r²SCAN+rVV10 is usually too narrow, so it needn't be nearer the real one than the gap without."], "values": {"host_band_gap_eV": 0.53, "stable_charges": [0, -1], "transition_levels": [{"charges": "0/-1", "above_valence_band_eV": 0.0, "below_conduction_band_eV": 0.53, "kind": "shallow acceptor"}]}, "structure": {"cell": {"a": 6.14}, "sites": [["Pb", "4a", 0, 0, 0], ["Se", "4b", 0.5, 0.5, 0.5]], "relaxed_in": "r²SCAN+rVV10", "starting_structure": "a calculated one from the Materials Project"}, "ground_state": {"method": "r²SCAN+rVV10", "program": "our DFT code", "energy_above_hull_meV_per_atom": 0, "magnetic_order": "none"}, "notes_on_the_results": {"notes": ["VASP then ran DD-RSH-CAM on three of the defect's structures and on the perfect cell, with the atoms held. Those are the states that were stable in r²SCAN or might become so, and the hybrid hasn't tested any other charge. The valence-band top is the perfect cell's highest level, moved by r²SCAN's step from its k-point to the true top, and the gap of 0.5 eV is DD-RSH-CAM's by our DFT code. Spin–orbit coupling is left out, and may narrow that gap by up to about 1 eV. DD-RSH-CAM's share of exact exchange falls from 100% at short range to 6% at long range, which is the inverse of the crystal's electronic permittivity, and is half way between at 0.4 Å.", "As the Fermi level rises through the gap, the defect's charge goes from 0 to −1. (0/−1) is shallow: no deeper state of its hole was found, and a hydrogen-like model with a calculated band mass of 0.15 free-electron masses binds it by under 0.01 eV. No positive state was found to be stable in the gap (though the crossing (+1/−1) lies only 0.04 eV inside the valence band).", "Counting from the valence-band top, the study from r²SCAN+rVV10's energies, in HSE06's gap of 0.7 eV, has (0/−1) shallow, under 0.01 eV from the valence-band top by a hydrogen-like model.", "At a charge of −1, it has 6 Se at 3.18 Å, where Pb had 6 Se at 3.07 Å.", "The remaining notes are on the crystal's structure and ground state.", "The crystal's relaxation began in space group Pnma with 8 atoms in the primitive cell, and ended within 0.03 Å of the higher symmetry of space group Fm-3m.", "An estimate puts this formula's other structure higher. It rests on a stored DFT result in our DFT code's r²SCAN+rVV10."]}, "run_times": {"this_property": ["Our DFT code, r²SCAN DFPT permittivity and Born charges with their ground state (2 atoms, 9×9×9 k-mesh, further k-points of its own for the field's response): 14 s on 4 vCPUs (AMD EPYC).", "Our DFT code, RPA@r²SCAN dielectric matrix at one q-point with its ground state (2 atoms, 2×2×2 k-mesh, 519 empty bands, 150 eV screening cutoff): 4 s on 4 vCPUs (AMD EPYC).", "Our DFT code, DD-RSH-CAM single point (2 atoms, 6×6×6 k-mesh): 10 s on 16 vCPUs (AMD EPYC).", "Our DFT code, r²SCAN single point, 2 runs (2 atoms): 3 s (6×6×6 k-mesh) and 4 s (9×9×9 k-mesh) on 4 vCPUs (AMD EPYC).", "Our DFT code, r²SCAN single point with band energies, 3 runs (2 atoms, 7×7×7 k-mesh): from 3 s (bands at 73 k-points) to 4 s (bands at 4 k-points) on 4 vCPUs (AMD EPYC), summing to 10 s.", "Our DFT code, HSE06 single point (2 atoms, 6×6×6 k-mesh): 6 s on 16 vCPUs (AMD EPYC).", "Our DFT code, r²SCAN DFPT Γ-point phonons, permittivity and Born charges with their ground state (2 atoms, 9×9×9 k-mesh, further k-points of its own for the field's response): 20 s on 4 vCPUs (AMD EPYC).", "Our DFT code, r²SCAN DFPT Γ-point phonons with their ground state (2 atoms, 14×14×14 k-mesh): 7 s on 16 vCPUs (AMD EPYC).", "pydefect, finite-size charge corrections, 13 runs: 2 to 3 s each on 4 vCPUs (AMD EPYC), summing to 30 s.", "Its runs, timed or not, include those on the perfect crystal, and the semilocal search for the defect's structures."]}}